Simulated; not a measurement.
{"formula": "La3BeCrS7", "space_group": "P6_3", "property": "band gap and magnetic moments under pressure", "method": {"name": "r²SCAN, from cells of slightly less and more volume with the shape and atoms relaxed, at 0 K", "program": "dft", "known_error": "In our tests of r²SCAN on nine mostly stiff crystals without moments, the gap's dE/d ln V was on average 1.0 eV from the measured one and its dE/dP 7 meV per GPa, though a soft crystal's error per GPa can be many times that, and those tests say nothing of a magnet's slopes."}, "notes": ["The remaining notes are on the crystal's structure and ground state.", "r²SCAN can choose the wrong magnetic order, or give one to a crystal that really has none."], "caution": "The crystal's structure or ground state is in some doubt; see the notes after the results.", "values": {"gap_slope_with_pressure_meV_per_GPa": -65.2, "gap_slope_with_log_volume_eV": 3.84, "least_direct_gap_slope_with_log_volume_eV": 3.82, "log_moment_slope_with_log_volume": 0.21, "hydrostatic_bulk_modulus_GPa": 58.8}, "structure": {"cell": {"a": 10.161, "c": 6.004}, "sites": [["La", "6c", 0.1422, 0.3907, 0], ["Be", "2b", "1/3", "2/3", 0.4135], ["Cr", "2a", 0, 0, 0.3019], ["S", "2b", "1/3", "2/3", 0.7632], ["S", "6c", 0.0794, 0.2153, 0.5557], ["S", "6c", 0.1117, 0.5914, 0.2857]], "relaxed_in": "r²SCAN", "starting_structure": "a calculated one from the Materials Project"}, "ground_state": {"method": "r²SCAN", "program": "dft", "energy_above_hull_meV_per_atom": 25, "band_gap_eV": 1.53, "magnetic_order": "antiferromagnetic"}, "notes_on_the_results": {"notes": ["With 2% less and more volume (steps of 0.02 in ln V), and the shape and atoms relaxed, in the same magnetic order, the pressure changes by +1.22 and −1.13 GPa, which is a bulk modulus of 58.8 GPa. Each 1% of volume changes a by 0.29% and c by 0.42%.", "The r²SCAN gap changes by −79 meV when squeezed and by +75 meV when stretched, so dE/d ln V is 3.84 eV and dE/dP is −65.2 meV per GPa.", "The least direct gap changes by −79 meV when squeezed and by +74 meV when stretched, so its dE/d ln V is 3.82 eV and its dE/dP is −65.0 meV per GPa.", "The integral of the spin density's size, which is 0.28 μB per atom, changes by −0.42% when squeezed and by +0.40% when stretched, so d ln m/d ln V is 0.21.", "The remaining notes are on the crystal's structure and ground state.", "Without a U, the gap in r²SCAN of a compound with moments on an open d shell can be several times too narrow."]}, "run_times": {"this_property": ["r²SCAN relaxation in a fixed cell, 5 runs (24 atoms, 96 k-points, spin-polarised): from 40 s (1 step) to 2.2 min (5 steps) on 16 vCPUs (AMD EPYC), summing to 7.2 min.", "r²SCAN single point with band energies, 3 runs (24 atoms, 96 k-points, bands at 41 k-points, spin-polarised): 84 s to 1.9 min each on 16 vCPUs (AMD EPYC), summing to 5.0 min.", "Together these used 3.3 vCPU-hours."]}}